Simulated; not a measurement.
{"formula": "Bi3MnO7", "space_group": "Pm", "property": "dielectric response", "method": {"name": "r²SCAN+U (U = 1.7 eV on Mn) finite displacements for the vibrations and the Born charges, by forces and Berry phases, and HSE06 perturbation theory for the electronic permittivity, at 0 K, in its magnetic order", "program": "dft", "known_error": "In our tests of this method on magnetic insulators in which HSE06 gave a value, most of them with a U, the electronic permittivity was typically 5% from the measured one (12 crystals, whose mean errors reached 10%), and the static one typically 7% (15, many measured at room temperature, whose mean errors reached 21%)."}, "notes": ["Perturbation theory here doesn't take r²SCAN with spin, so the electronic permittivity is HSE06's, on the same structure.", "r²SCAN can greatly overstate the polar distortion of a salt of Pb or Bi, and the frequencies and the static permittivity may then be well off.", "The indices and the reflectance, at normal incidence, hold well below the gap and above the vibrations, and the polarisability is by Clausius and Mossotti's relation. A single permittivity is a mean over directions, and the single index and the reflectance follow from the mean electronic permittivity. The principal indices are listed lowest first, and the birefringence is their spread.", "Tensors have x along a and y in the plane of a and b, and a Born tensor is that of the atom at its site's listed position, with a row for each direction of the field. An element's sites are numbered in the structure's order.", "The listed frequencies are harmonic, at Γ and transverse, with each degenerate set given once. Stability away from Γ wasn't calculated.", "The static permittivity is for a cell that keeps its shape, so it leaves out any part from a piezoelectric strain.", "The values leave out spin–orbit coupling.", "The remaining notes are on the crystal's structure and ground state.", "In our tests on oxides, the gap in r²SCAN with a U missed measured ones by 0.5 eV on average, and was about as often too wide as too narrow.", "r²SCAN+U can choose the wrong magnetic order, or give one to a crystal that really has none."], "caution": "Some of these results are doubtful; see the notes after them.", "structure": {"cell": {"a": 6.487, "b": 7.452, "c": 6.576, "beta": 106.5}, "sites": [["Bi", "1a", 0, 0, 0], ["Bi", "1a", 0.4125, 0, 0.5178], ["Bi", "1b", 0.4147, 0.5, 0.5872], ["Bi", "1b", 0.923, 0.5, 0.014], ["Bi", "2c", 0.8635, 0.2435, 0.4503], ["Mn", "2c", 0.4406, 0.2568, 0.0296], ["O", "1a", 0.0234, 0, 0.3417], ["O", "1a", 0.3844, 0, 0.0758], ["O", "1a", 0.768, 0, 0.6178], ["O", "1b", 0.0367, 0.5, 0.3376], ["O", "1b", 0.4772, 0.5, 0.9599], ["O", "1b", 0.7731, 0.5, 0.694], ["O", "2c", 0.1381, 0.2891, 0.9887], ["O", "2c", 0.3916, 0.2173, 0.7351], ["O", "2c", 0.5145, 0.2882, 0.3333], ["O", "2c", 0.7539, 0.2448, 0.0814]], "relaxed_in": "r²SCAN+U (U = 1.7 eV on Mn)", "starting_structure": "a calculated one from the Alexandria database"}, "values": {"static_permittivity": 29.1, "electronic_permittivity": 7.02, "ionic_permittivity": 22.1, "refractive_index": 2.65, "principal_refractive_indices": [2.602, 2.655, 2.694], "birefringence": 0.091, "reflectance_below_the_gap": 0.204, "electronic_polarisability_Å3_per_formula_unit": 24.3, "static_permittivity_tensor": [[26.9, 0, -2.7], [0, 35.7, 0], [-2.7, 0, 24.8]], "electronic_permittivity_tensor": [[6.77, 0, 0.02], [0, 7.26, 0], [0.02, 0, 7.04]], "born_charges_e": [{"site": "Bi1", "mean": 4.79, "tensor": [[4.41, 0, -0.23], [0, 5.31, 0], [0.01, 0, 4.65]]}, {"site": "Bi2", "mean": 4.77, "tensor": [[5.21, 0, 0.03], [0, 4.7, 0], [-0.59, 0, 4.41]]}, {"site": "Bi3", "mean": 4.93, "tensor": [[4.01, 0, -0.21], [0, 5.11, 0], [0.2, 0, 5.68]]}, {"site": "Bi4", "mean": 5.34, "tensor": [[5.64, 0, -0.17], [0, 5.45, 0], [-0.23, 0, 4.94]]}, {"site": "Bi5", "mean": 4.2, "tensor": [[3.86, -0.14, -0.58], [0.26, 4.84, -0.63], [-0.56, -0.61, 3.89]]}, {"site": "Mn", "mean": 4.89, "tensor": [[4.9, 0.82, 0.46], [1.19, 4.6, -0.92], [0.4, -0.48, 5.19]]}, {"site": "O1", "mean": -2.94, "tensor": [[-3.02, 0, 0.54], [0, -2.7, 0], [-0.04, 0, -3.09]]}, {"site": "O2", "mean": -2.93, "tensor": [[-2.36, 0, -0.13], [0, -4.87, 0], [0.04, 0, -1.55]]}, {"site": "O3", "mean": -3.04, "tensor": [[-3.32, 0, -0.35], [0, -3.11, 0], [0.33, 0, -2.69]]}, {"site": "O4", "mean": -2.36, "tensor": [[-1.86, 0, 0.07], [0, -2.75, 0], [0.36, 0, -2.46]]}, {"site": "O5", "mean": -2.61, "tensor": [[-1.19, 0, 0.06], [0, -4.51, 0], [0.02, 0, -2.13]]}, {"site": "O6", "mean": -2.65, "tensor": [[-2.75, 0, -0.59], [0, -1.78, 0], [-0.48, 0, -3.43]]}, {"site": "O7", "mean": -2.71, "tensor": [[-4.03, 0.42, -0.39], [0.51, -2.93, 0.06], [-0.04, 0.02, -1.17]]}, {"site": "O8", "mean": -2.67, "tensor": [[-1.11, 0.02, 0.63], [0.08, -2.99, -0.67], [0.48, -0.18, -3.91]]}, {"site": "O9", "mean": -2.8, "tensor": [[-2.43, 0.13, 0.32], [0.02, -2.0, -0.47], [0.31, 0.02, -3.96]]}, {"site": "O10", "mean": -2.58, "tensor": [[-3.59, 0.03, 0.04], [0.1, -1.96, 0.35], [-0.41, 0.07, -2.19]]}], "infrared_active_frequencies_cm-1": [54, 61, 71, 71, 78, 80, 86, 89, 91, 117, 117, 119, 123, 139, 144, 144, 151, 153, 170, 188, 194, 203, 206, 223, 232, 235, 236, 244, 251, 260, 295, 307, 315, 328, 337, 343, 345, 349, 357, 377, 381, 386, 388, 396, 404, 419, 421, 428, 441, 459, 462, 465, 471, 481, 502, 513, 520, 529, 558, 559, 571, 611, 666], "permittivity_that_each_adds": [0.24, 0.06, 0.0, 0.69, 0.05, 0.07, 0.05, 0.03, 0.17, 0.59, 3.5, 0.53, 0.09, 0.11, 0.13, 0.57, 0.37, 0.0, 0.71, 1.66, 1.51, 0.02, 0.11, 0.18, 0.74, 0.26, 1.39, 0.79, 0.78, 0.58, 0.18, 0.06, 0.24, 0.55, 0.26, 0.24, 1.26, 0.09, 0.2, 0.01, 0.45, 0.59, 0.0, 0.03, 0.05, 0.1, 0.08, 0.49, 0.38, 0.26, 0.02, 0.0, 0.01, 0.02, 0.01, 0.06, 0.14, 0.17, 0.08, 0.0, 0.03, 0.03, 0.01], "other_optical_frequencies_cm-1": [], "highest_polar_longitudinal_frequency_cm-1": 671}, "ground_state": {"method": "r²SCAN+U", "program": "dft", "energy_above_hull_meV_per_atom": 54, "magnetic_order": "antiferromagnetic"}, "notes_on_the_results": {"notes": ["Of the 22.1 that the ions add to the mean permittivity, 3.50 comes from the vibration at 117 cm⁻¹ (kinetic energy 42% Bi, 31% O and 27% Mn). The lowest vibration that adds 0.1 or more is at 54 cm⁻¹ (96% Bi), and adds 0.24. The polar vibrations' mean frequency, weighted by what each adds and taken over inverse squares, is 154 cm⁻¹.", "The lowest optical vibration's kinetic energy is 96% Bi, and the highest one's 99% O.", "Where the gap without exact exchange is narrow or closed, as it is here, HSE06's electronic permittivity can be far off.", "For comparison, the crystal was relaxed again and calculated wholly in PBEsol, with a U of 3.9 eV on Mn. Its volume there is 1.3% smaller. Its gap on the k-mesh is then 0.29 eV. That gives a mean electronic permittivity of 12.41 and a static one of 33.5, with the lowest vibration at 56 cm⁻¹. That relaxation, and any run in PBEsol with phonons or Berry phases, count in this record's times, but not in its values.", "The remaining notes are on the crystal's structure and ground state.", "The crystal's relaxation began in space group C222_1 with 22 atoms in the primitive cell, and didn't keep that symmetry.", "Against the structure on which the magnetic orders were first compared, the lowest one's relaxation strains the crystal by up to 1.9% and shifts atoms by up to 0.87 Å.", "The ground state's band edges weren't searched for again with spin–orbit coupling, so its gap with that may be too wide."]}, "run_times": {"this_property": ["r²SCAN+U finite-difference Γ-point phonons with their ground state (44 atoms, 75 k-points, spin-polarised): 3.2 h on 16 vCPUs (AMD EPYC).", "r²SCAN+U single point with Berry-phase polarisation, 77 runs (44 atoms, 96 k-points, spin-polarised): 98 s to 4.4 min each on 16 vCPUs (AMD EPYC), summing to 3.5 h.", "HSE06 single point (44 atoms, 16 k-points, spin-polarised): 3.8 min on 16 vCPUs (AMD EPYC).", "HSE06 DFPT permittivity and Born charges with their ground state (44 atoms, 16 k-points, further k-points of its own for the field's response, spin-polarised): 48 min on 32 vCPUs (AMD EPYC).", "PBEsol+U single point, 8 runs (44 atoms, spin-polarised): from 18 s (24 k-points) to 38 s (96 k-points) on 16 vCPUs (AMD EPYC), summing to 3.7 min.", "PBEsol+U search for the lowest filling of the orbitals (44 atoms, 9 k-points, spin-polarised, light settings): 73 s on 4 vCPUs (AMD EPYC).", "PBEsol+U relaxation (44 atoms, 36 k-points, spin-polarised, 9 steps): 93 s on 16 vCPUs (AMD EPYC).", "PBEsol+U single point with band energies, 2 runs (44 atoms, 75 k-points, spin-polarised): 56 s (bands at 26 k-points) and 2.7 min (bands at 96 k-points) on 16 vCPUs (AMD EPYC).", "PBEsol+U DFPT Γ-point phonons, permittivity and Born charges with their ground state (44 atoms, 75 k-points, further k-points of its own for the field's response, spin-polarised): 38 min on 16 vCPUs (AMD EPYC).", "Together these used 147 vCPU-hours."]}}